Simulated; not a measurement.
{"material": "amorphous HfO₂", "defect": "Y in place of Hf", "method": "These results are calculated by density functional theory, in the hybrid HSE06 unless a key names another functional. The film is modelled by 6 periodic cells, with no surface, which were chosen from 12 for a low energy and a wide gap. First the learned potential PET-MAD-S 1.6 quenched them from the melt at about 70 K/ps, with springs to keep hot anions from pairing. r²SCAN then aged each by keeping whichever of over 100 local disturbances lowered it, and r²SCAN+rVV10 relaxed it to zero stress. Plain r²SCAN then relaxed its atoms once more. Each site is a random Hf atom of a cell. The film only relaxes about the defect, and isn't melted or annealed with it, so an impurity that was there during growth may be bonded otherwise. Our plane-wave PAW DFT code relaxed each charge at fixed volume and spin, first in r²SCAN (500 eV) from distorted starts and from the neighbouring charges' structures, and then in HSE06 (450 eV) from the best of those, at Γ. Spin–orbit coupling and zero-point motion are left out. Charged cells have Kumagai and Oba's correction, and vertical levels that of Gake et al., both in our own code, with the film's dielectric constants from perturbation theory in r²SCAN, at Γ in one to three of its cells.", "known_error": "In our tests, mostly on vacancies, H and main-group guests in oxides and nitrides, a site's thermodynamic level in HSE06 moved by 0.05 eV in VASP at the same structures (root mean square), by 0.2 in a cell four times as large, and by 0.2 with 60% more starts, which moved a mean of six sites by 0.1. Most hardly moved, and a few by 1 eV or more. Those starts moved HSE06's vertical levels by 0.4 eV, and formation energies in both HSE06 and r²SCAN by 0.2, apart from two sites in Si₃N₄. Where we compared them, HSE06's gaps of such cells lay from about 1.5 eV under measured ones (SiO₂ and AlN) to about 1 over (Nb₂O₅), so whether a level near an edge is in a real film's gap isn't settled.", "check_against_measurements": "In HSE06, eleven vertical levels in amorphous oxides were 0.9 eV from measured absorption, photoemission and detrapping energies (root mean square), which misses our bar of 0.6, though an absorption also has the attraction that these leave out. The error in a change was 1.2 eV, against 2.1 for predicting none. HSE06's thermodynamic levels in two silicate glasses failed against redox potentials in melts: under 80% of pairs were in order, and changes were worse than predicting none. A melt compensates each charge and these cells don't, and the errors follow the defect's charge, by about 1 eV for each unit.", "definitions": "A level is the Fermi level at which two relaxed charges are equal in energy, whatever barrier lies between them. A vertical level keeps the atoms of its first charge, and has no attraction between electron and hole. Each method's edges are its own highest filled and lowest empty levels of the same cell with nothing added. They can be tail states, and they and the film's own traps can lie on the miscoordinated atoms that a fast quench leaves. U is the level at which a charge gains an electron less that at which it loses one. It is given only at sites where every carrier is on or beside the defect, and the spin on the Y changes in both steps with no bond between anions made or broken, so its mean needn't be the difference of the mean levels. A carrier counts as spread if under about half of it lies in a sphere of 15 atoms' volume. So small a cell can't hold a shallow, hydrogen-like state. A state with no unpaired electron is spin-restricted. Each method has its own state of each charge, which is the lowest that it found, except that one with a spread carrier has to be 0.7 eV lower to count, and one with a carrier trapped elsewhere 0.5 eV. Charges that weren't tried can be lower, as the film itself can trap further carriers. A bond is any contact within 0.45 Å of the covalent radii's sum that no third atom bridges at over 80°. Formation energies have the Fermi level at the method's own valence edge, and exchange atoms with hcp Y and hcp Hf. They leave out what the glass itself gained, where undoing the defect shows a gain. If the Y held all the change, its formal valence would be the charge plus 4.", "charges_tried": ["0", "−1"], "sites": 6, "levels": [{"charges": "0/−1", "above_valence_edge_in_hse06_ev": {"mean": 0.92, "standard_deviation": 0.2, "sites": 6}, "below_conduction_edge_in_hse06_ev": {"mean": 4.7, "standard_deviation": 0.28, "sites": 6}, "above_valence_edge_by_site_in_hse06_ev": [1.15, 1.1, 0.91, 0.98, 0.63, 0.76], "above_valence_edge_where_all_carriers_are_on_or_beside_the_defect_in_hse06_ev": {"mean": 0.88, "standard_deviation": 0.18, "sites": 5}, "above_valence_edge_in_r2scan_ev": {"mean": 0.27, "standard_deviation": 0.2, "sites": 6}, "notes_on_hse06": ["At 5 of the 6 sites the spin changes on the atoms beside the Y, and hardly on the Y itself.", "At 1 of the 6 sites a carrier lies mainly on the film's atoms beyond the defect's first neighbours at charge 0, in a trap that the film has anyway or that the defect made."]}], "vertical_levels": [{"from_charge": "0", "to_charge": "−1", "above_valence_edge_in_hse06_ev": {"mean": 2.62, "standard_deviation": 0.32, "sites": 5}, "below_conduction_edge_in_hse06_ev": {"mean": 2.99, "standard_deviation": 0.42, "sites": 5}, "above_valence_edge_by_site_in_hse06_ev": [null, 3.06, 2.58, 2.44, 2.24, 2.8], "notes_on_hse06": ["At 1 of the 6 sites there is no value, as a carrier lay away from the defect, the orbital nearest the gap wasn't the defect's, the changed state wasn't found on it, or a calculation failed. The mean leaves such sites out."]}], "states_in_hse06": [{"charge": "0", "sites_by_where_its_carriers_lie": {"on or beside the defect": 5, "some trapped elsewhere in the film": 1}, "sites_where_it_is_the_lowest_of_the_charges_tried_somewhere_in_the_gap": 6, "sites_by_unpaired_electrons": {"1": 6}, "sites_by_element_with_most_spin": {"O": 6}, "the_guests_spin_and_bonds_are_of": "the 5 of these sites with no carrier elsewhere", "spin_on_the_added_Y_where_the_state_has_unpaired_electrons": {"mean": 0.0, "standard_deviation": 0.0, "sites": 5}, "bonds_of_the_added_Y": {"O": {"mean_number": 7.0, "mean_length_angstrom": 2.32}}, "formation_energy_in_r2scan_ev": {"mean": 2.22, "standard_deviation": 0.27, "sites": 6}}, {"charge": "−1", "sites_where_it_is_the_lowest_of_the_charges_tried_somewhere_in_the_gap": 6, "sites_by_unpaired_electrons": {"0": 6}, "bonds_of_the_added_Y": {"O": {"mean_number": 6.7, "mean_length_angstrom": 2.3}}, "formation_energy_in_r2scan_ev": {"mean": 2.49, "standard_deviation": 0.35, "sites": 6}}], "film": {"cells": 6, "atoms_in_a_cell": {"Hf": 36, "O": 72}, "atoms_of_all_its_cells_by_number_of_bonds_in_r2scan": {"Hf": {"5": 4, "6": 77, "7": 113, "8": 20, "9": 2}, "O": {"2": 9, "3": 265, "4": 152, "5": 6}}, "density_in_r2scan_rvv10_g_per_cm3": 9.64, "static_dielectric_constant_in_r2scan": 19.14, "electronic_dielectric_constant_in_r2scan": 4.52, "gap_in_hse06_ev": 5.62, "gap_in_r2scan_ev": 4.49, "cells_found_to_trap_one_hole_stably_with_nothing_added_in_hse06": "6 of 6", "level_of_that_hole_above_valence_edge_in_hse06_ev": {"mean": 1.0, "standard_deviation": 0.14, "sites": 6}, "cells_found_to_trap_one_electron_stably_with_nothing_added_in_hse06": "5 of 5", "level_of_that_electron_above_valence_edge_in_hse06_ev": {"mean": 5.04, "standard_deviation": 0.13, "sites": 5}}, "run_times": ["a batch of r²SCAN relaxations in our DFT code, 49 runs (108 atoms): 16 to 669 s each on 16 vCPUs (AMD EPYC).", "a batch of HSE06 relaxations in our DFT code, 25 runs (108 atoms): 55 to 1,213 s each on 16 vCPUs (AMD EPYC).", "a batch of HSE06 single points in our DFT code, 5 runs (108 atoms): 42 to 53 s each on 16 vCPUs (AMD EPYC)."]}